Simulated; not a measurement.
{"formula": "Pd20Te7", "space_group": "R-3", "property": "plasma frequency and Fermi velocity", "method": {"name": "r²SCAN", "program": "The DFT code and BoltzTraP2 26.3.1", "known_error": "In our tests on 28 metals, its plasma frequencies missed the measured ones by 13% in the median and were mostly too high, most of all in the magnets Fe and FeSn, at 1.7 and 2.6 times the measured."}, "notes": ["BoltzTraP2 interpolated the bands from 1722 irreducible k-points. The sums over the Fermi surface are at 300 K, without spin–orbit coupling. The plasma frequency is Drude's, unscreened. All electrons are taken to have one mean free path λ, which isn't calculated. Correlations that make electrons heavier are left out."], "values": {"plasma_frequency_eV": 2.27, "rms_fermi_velocity_1e5_m_per_s": 2.67, "resistivity_times_mean_free_path_1e-16_ohm_m2": 27.7, "lowest_plasma_frequency_eV": 2.12, "highest_plasma_frequency_eV": 2.54, "resistivity_times_mean_free_path_along_best_axis_1e-16_ohm_m2": 22.0, "resistivity_times_mean_free_path_along_worst_axis_1e-16_ohm_m2": 31.7}, "structure": {"cell": {"a": 11.962, "c": 11.25}, "sites": [["Pd", "6c", 0, 0, 0.3787], ["Pd", "18f", -0.0037, 0.2263, 0.4543], ["Pd", "18f", 0.0342, 0.1719, 0.1803], ["Pd", "18f", 0.0543, 0.263, 0.9333], ["Te", "3a", 0, 0, 0], ["Te", "18f", 0.0335, 0.2315, 0.6858]], "relaxed_in": "r²SCAN", "starting_structure": "a calculated one from the Materials Project"}, "ground_state": {"method": "r²SCAN", "program": "dft", "energy_above_hull_meV_per_atom": 0, "magnetic_order": "none"}, "notes_on_the_results": {"notes": ["The plasma frequency is 2.12 eV in the ab plane and 2.54 along c, with a root mean square of 2.27.", "The resistivity times λ is 31.7 × 10⁻¹⁶ Ω m² in the ab plane and 22.0 along c, with a harmonic mean of 27.7."]}, "run_times": {"this_property": ["r²SCAN single point with band energies, 13 runs (27 atoms, 5×5×5 k-mesh): from 34 s (bands at 32 k-points) to 1.9 min (bands at 431 k-points) on 16 vCPUs (AMD EPYC), summing to 17 min.", "BoltzTraP2, band interpolation and Boltzmann transport, 5 runs (27 atoms): from 2 s (10 bands, 96 irreducible k-points) to 14 s (10 bands, 1,722 irreducible k-points) on 4 vCPUs (AMD EPYC), summing to 26 s.", "Together these used 4.7 vCPU-hours."]}}